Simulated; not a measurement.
{"formula": "MgGa2TeSe6", "space_group": "C2/c", "property": "spin–orbit splittings at the band edges", "method": {"name": "r²SCAN with spin–orbit coupling", "program": "dft", "known_error": "In our tests on 11 semiconductors with no atom heavier than tellurium, r²SCAN's split-off energies were typically 5% under the measured ones (in Carrier and Wei, arXiv:cond-mat/0403409), while its gaps are usually too narrow, and its spin splittings have had only one test against measurement (Sakano et al., arXiv:1205.3005)."}, "notes": ["The bands, and so the gap, were made self-consistent with spin–orbit coupling, with no atom moved.", "The crystal has an inversion, which with time reversal keeps every level twofold, so no band's spins are split.", "Coordinates of k are in the reciprocal axes of the conventional cell.", "The remaining notes are on the crystal's structure and ground state.", "Without spin–orbit coupling, a narrow gap in r²SCAN+rVV10 of a compound of Sb, Te, Hg or Tl can be too wide as well as too narrow."], "structure": {"cell": {"a": 13.027, "b": 11.183, "c": 7.073, "beta": 104.98}, "sites": [["Mg", "4e", 0, 0.1032, 0.25], ["Ga", "8f", 0.195, 0.4082, 0.2412], ["Te", "4e", 0, 0.7384, 0.25], ["Se", "8f", 0.1077, 0.0891, 0.6351], ["Se", "8f", 0.131, 0.4287, 0.5275], ["Se", "8f", 0.1425, 0.2151, 0.1125]], "relaxed_in": "r²SCAN+rVV10", "starting_structure": "a calculated one from the Alexandria database"}, "values": {"r²SCAN_gap_without_the_coupling_eV": 1.03, "r²SCAN_gap_with_the_coupling_eV": 0.98, "valence_top_at": "near k = (1.04, 0, −0.33)", "conduction_bottom_at": "near k = (0.46, 0, −0.08)", "valence_spin_splitting_meV": 0, "valence_spin_splitting_coefficient_α_eV_Å": 0, "conduction_spin_splitting_meV": 0, "conduction_spin_splitting_coefficient_α_eV_Å": 0}, "ground_state": {"method": "r²SCAN+rVV10", "program": "dft", "energy_above_hull_meV_per_atom": 79, "magnetic_order": "none"}, "notes_on_the_results": {"notes": ["Without the coupling, neither edge is a threefold level that lies clear of the other bands, so no split-off energy is given."]}, "run_times": {"this_property": ["r²SCAN single point (20 atoms, 24 k-points): 28 s on 4 vCPUs (Intel Xeon).", "r²SCAN single point (20 atoms, 90 k-points): 11 s on 16 vCPUs (AMD EPYC).", "r²SCAN single point with band energies, 3 runs (20 atoms, 24 k-points): from 11 s (bands at 25 k-points) to 22 s (bands at 69 k-points) on 16 vCPUs, summing to 54 s.", "r²SCAN+SOC single point with band energies (20 atoms, 24 k-points, with a search for the band edges over many further k-points): 27 s on 16 vCPUs (AMD EPYC).", "Together these used 26 vCPU-minutes."]}}